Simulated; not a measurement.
{"formula": "Hf2TiNi4Si4", "space_group": "Immm", "property": "optical response and colour of a metal", "method": {"name": "r²SCAN", "program": "dft", "known_error": "In our tests on 21 metals, its reflectance near 633 nm missed the measured one by 4 percentage points in the median, but by 19 to 28 in copper, TiN and AuAl₂, and in an earlier test by 38 in VN."}, "notes": ["The spectrum is that of independent particles, without local fields or spin–orbit coupling. The free electrons' damping isn't calculated, but taken as 0.1 eV. The transitions between bands are smeared by 0.1 eV, and their lifetimes, which would smooth peaks and dips, are left out.", "A reflectance is a flat surface's at normal incidence, and the colour is that of its mirror reflection in daylight. They and ε are means over polarisations. The film is free-standing and has that mean ε, and the sunlight is AM1.5G. The sphere is far smaller than the wavelength, and a value for a range is a mean over photon energy.", "The lowest plasmon is taken as the first energy at which ε₁ rises through zero with an ε₂ under 2, or under 5 if that zero is sharp. The strongest peak of energy loss can lie far higher. Over 8 eV ε₁ often grazes zero, so the plasmon can be many eV wide, and another zero could have counted. Its energy hasn't been tested against measurement."], "values": {"unscreened_plasma_energy_of_free_electrons_eV": 1.93, "least_unscreened_plasma_energy_over_polarisations_eV": 1.29, "polarisation_of_plasmon_and_onset": "along a", "lowest_plasmon_eV": 19.33, "interband_onset_eV": null, "reflectance_percent": {"450 nm": 44, "550 nm": 50, "633 nm": 51, "650 nm": 51}, "permittivity_at_633_nm": {"ε1": 4.4, "ε2": 20}, "interband_ε2": {"0.5 eV": 55, "0.75 eV": 37, "1 eV": 33, "1.25 eV": 30, "1.5 eV": 24, "2 eV": 20, "3 eV": 13, "5 eV": 11}, "colour_CIELAB": {"L*": 76, "a*": 0, "b*": 6, "C*": 6}, "sunlight_absorbed_by_an_opaque_piece_percent": 47, "daylight_through_a_10_nm_film_percent": 25, "width_of_hyperbolic_range_eV": 0.0, "absorption_of_a_small_sphere_in_water_um2_per_um3": {"400 to 700 nm": 14, "700 to 1350 nm": 4.6}, "mean_interband_ε2_from_800_to_2500_nm": 34}, "structure": {"cell": {"a": 3.818, "b": 6.266, "c": 12.468}, "sites": [["Hf", "4i", 0, 0, 0.3738], ["Ti", "2b", 0, 0.5, 0.5], ["Ni", "8l", 0, 0.1998, 0.1771], ["Si", "4g", 0, 0.2994, 0], ["Si", "4j", 0.5, 0, 0.2102]], "relaxed_in": "r²SCAN", "starting_structure": "a calculated one from the Open Quantum Materials Database"}, "ground_state": {"method": "r²SCAN", "program": "dft", "energy_above_hull_meV_per_atom": 16, "magnetic_order": "none"}, "notes_on_the_results": {"notes": ["The free electrons' plasma energy is 1.93 eV (2.2 along a, 2.2 along b and 1.3 along c). The plasmon is given for light polarised along a, where the crystal conducts best. That polarisation's ε₁ first rises through zero at 0.31 eV, but with an ε₂ of 66 that is too damped to count as a plasmon. The lowest zero that is sharp, or has little loss, is the plasmon at 19.33 eV.", "For light polarised along a, the ε₂ of the transitions between bands is already over 1 at 0.3 eV, the lowest energy that is looked at, so no onset is given. A clear window, in which it stays under 1 just above the plasmon, is looked for only where the plasmon lies under 5 eV.", "At 633 nm, depending on the polarisation, it reflects 52% along a, 52% along b and 49% along c, a contrast of 3 points.", "The absorption of a small sphere of it in water has no strong, clear peak between 0.5 and 5 eV, but rises to 41 μm² per μm³ by 5 eV. The sphere's plasmon needs ε₁ near −3.5 and a small ε₂.", "From 4.82 eV to 5.32 eV, ε₁ is negative for one polarisation and positive for another, and that is the widest of several such stretches. But to count as hyperbolic it has to be larger in size than ε₂ in both, and no such range is 0.05 eV wide. Within that stretch it comes nearest at 5.08 eV, where ε is 0.80 + 11i along a, 1.9 + 11i along b and −0.47 + 11i along c."]}, "run_times": {"this_property": ["r²SCAN single point with independent-particle optics (11 atoms, 432 k-points, 159 bands, k·p interpolation between the k-points): 4.3 min on 4 vCPUs (AMD EPYC)."]}}